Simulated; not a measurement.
{"formula": "MgPdO3", "space_group": "R3c", "property": "spin–orbit splittings at the band edges", "method": {"name": "r²SCAN with spin–orbit coupling", "program": "dft", "known_error": "In our tests on 11 semiconductors with no atom heavier than tellurium, r²SCAN's split-off energies were typically 5% under the measured ones (in Carrier and Wei, arXiv:cond-mat/0403409), while its gaps are usually too narrow, and its spin splittings have had only one test against measurement (Sakano et al., arXiv:1205.3005)."}, "notes": ["The bands, and so the gap, were made self-consistent with spin–orbit coupling, with no atom moved.", "Coordinates of k are in the reciprocal axes of the conventional cell."], "caution": "Some of these results are doubtful; see the notes after them.", "structure": {"cell": {"a": 5.121, "c": 13.665}, "sites": [["Mg", "6a", 0, 0, 0], ["Pd", "6a", 0, 0, 0.2026], ["O", "18b", 0.0372, 0.3626, 0.2724]], "relaxed_in": "r²SCAN", "starting_structure": "a calculated one from the Open Quantum Materials Database"}, "values": {"r²SCAN_gap_without_the_coupling_eV": 1.01, "r²SCAN_gap_with_the_coupling_eV": 1.01, "valence_top_at": "near k = (0.06, 0.47, 1.01)", "conduction_bottom_at": "near k = (0.01, 0.49, 0.99)", "valence_spin_splitting_meV": 12, "valence_spin_splitting_coefficient_α_eV_Å": 0.1, "conduction_spin_splitting_meV": 5, "conduction_spin_splitting_coefficient_α_eV_Å": 0.14}, "ground_state": {"method": "r²SCAN", "program": "dft", "energy_above_hull_meV_per_atom": 33, "magnetic_order": "none"}, "notes_on_the_results": {"notes": ["r²SCAN's gap with the coupling, 1.01 eV, is well under HSE06's with spin–orbit coupling, 2.14, which can make the spin splittings many times too large.", "Without the coupling, neither edge is a threefold level that lies clear of the other bands, so no split-off energy is given.", "Spins at the valence edge: the band's two branches lie 12 meV apart. The edge lies 0.077 Å⁻¹ from the zone-boundary point k = (0, 0.5, 1), where time reversal makes them meet, and 2.9 meV higher than the band there. Near that point they part by 2αk, with a linear coefficient α of 0.10 eV Å roughly along [1 3 1], 0.08 along [1 0 0], and next to nothing at right angles to both. The spins mix Rashba's pattern with Dresselhaus's. Their component along any one axis makes up at most 63% of their squared length, with each direction of k weighted by its splitting squared. The points that are equivalent to it, or nearly, have other axes, and over them all the share is 45%. Rashba's pattern makes up 40% of the spins' squared length, with the same weights.", "Spins at the conduction edge: the band's two branches lie 4.7 meV apart. The edge lies 0.018 Å⁻¹ from the zone-boundary point k = (0, 0.5, 1), where time reversal makes them meet, and 1.1 meV lower than the band there. Near that point they part by 2αk, with a linear coefficient α of 0.14 eV Å along [1 0 0], under 0.05 roughly along [1 2 −1], and next to nothing at right angles to both. The spins mix Rashba's pattern with Dresselhaus's. Their component along any one axis makes up at most 89% of their squared length, with each direction of k weighted by its splitting squared. The points that are equivalent to it, or nearly, have other axes, and over them all the share is 45%. Rashba's pattern makes up 55% of the spins' squared length, with the same weights.", "The remaining notes are on the crystal's structure and ground state.", "In our tests on compounds of Rh, Ir, Pd, Pt or Au with oxygen or a halogen, so narrow a gap in r²SCAN was typically 45 to 65% narrower than HSE06's, which may itself be too wide."]}, "run_times": {"this_property": ["r²SCAN+SOC single point with band energies (10 atoms, 108 k-points, with a search for the band edges over many further k-points): 14 s on 16 vCPUs (AMD EPYC)."]}}